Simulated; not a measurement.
{"formula": "Ba2CuAu6Si", "space_group": "R-3m", "property": "relaxed structure and formation energy", "method": {"name": "r²SCAN", "program": "dft", "known_error": "On alloys and other crystals with few anions or none in our tests, it missed measured formation enthalpies by 0.05 eV per atom and volumes by 1.5% on average. Its competing phases and elements may have used any of our builds. Put on one zero, their energies agreed within 0.13 meV per atom in nine of ten, but about one magnetic run in fifty ended in another state."}, "notes": ["The values with spin–orbit coupling rest on a further run, with no atom moved. All the others leave it out.", "The hull is built from a list of measured and predicted phases of these elements, in the same method. Most of those were relaxed by a learned potential and then loosely by DFT, which in a few left the potential's cell as it was.", "In our tests the cohesive energies of 22 transition metals missed by 0.4 eV per atom on average, and a compound carries its elements' errors in proportion.", "The states at the Fermi level are averaged over about 0.1 eV.", "The formation energy is relative to bcc Ba, fcc Cu, fcc Au and diamond Si.", "Our list of phases has no other structure of this formula, so none was compared."], "structure": {"cell": {"a": 6.716, "c": 17.973}, "sites": [["Ba", "6c", 0, 0, 0.2826], ["Cu", "3a", 0, 0, 0], ["Au", "18h", 0.143, 0.857, 0.1078], ["Si", "3b", 0, 0, 0.5]], "relaxed_in": "r²SCAN", "before_relaxation": {"source": "a calculated one from the Alexandria database", "space_group": "C2/m", "cell": {"a": 11.805, "b": 6.726, "c": 7.282, "beta": 122.94}, "sites": [["Ba", "4i", 0.282, 0, 0.8461], ["Cu", "2a", 0, 0, 0], ["Au", "4i", 0.2511, 0, 0.3209], ["Au", "8j", 0.0363, 0.2155, 0.3233], ["Si", "2d", 0, 0.5, 0.5]]}}, "values": {"formation_energy_eV_per_atom": -0.533, "energy_above_hull_meV_per_atom": 33, "cohesive_energy_eV_per_atom": 3.85, "band_gap_eV": 0.0, "states_at_fermi_level_per_eV_per_atom": 0.44, "unenhanced_sommerfeld_coefficient_mJ_per_K2_per_mol_of_atoms": 1.03, "density_g_per_cm3": 10.98, "volume_Å3_per_atom": 23.4, "magnetic_order": "none", "formation_energy_with_spin_orbit_eV_per_atom": -0.533, "band_gap_with_spin_orbit_eV": 0.0, "states_at_fermi_level_with_spin_orbit_per_eV_per_atom": 0.46, "dimensions_of_bonding": 3, "is_polar": false, "nearest_neighbours_Å": {"Au–Si": 2.45, "Cu–Au": 2.55, "Ba–Au": 3.52}, "neighbours": {"Ba": "12 Au (6 at 3.52, 3 at 3.55 and 3 at 3.61 Å), 1 Si at 3.91 Å, 3 Cu at 3.98 Å and 3 Ba at 4.29 Å [3 more Si at 4.40 Å]", "Cu": "6 Au at 2.55 Å", "Au": "1 Si at 2.45 Å, 1 Cu at 2.55 Å (Si–Au–Cu 156°), 4 Au (2 at 2.88 and 2 at 3.06 Å) and 4 Ba (2 at 3.52, 1 at 3.55 and 1 at 3.61 Å)", "Si": "6 Au at 2.45 Å [octahedron, angles 77 to 103°]"}, "lowest_mixture_of_other_formulas": [{"formula": "BaAu3Si", "space_group": "P4/nmm", "share_of_atoms": 0.5, "formation_energy_eV_per_atom": -0.612, "structure_is_from": "OQMD"}, {"formula": "BaAu2", "space_group": "P6/mmm", "share_of_atoms": 0.233, "formation_energy_eV_per_atom": -0.816, "structure_is_from": "the Materials Project"}, {"formula": "BaAu5", "space_group": "P6/mmm", "share_of_atoms": 0.133, "formation_energy_eV_per_atom": -0.486, "structure_is_from": "the Materials Project"}, {"formula": "Cu3Au", "space_group": "Pm-3m", "share_of_atoms": 0.133, "formation_energy_eV_per_atom": -0.041, "structure_is_from": "the Materials Project"}], "energy_above_that_mixture_meV_per_atom": 33}, "notes_on_the_results": {"notes": ["DFT reaches this structure both by itself and after a learned potential has taken the relaxation's first steps. No distortion of lower symmetry was looked for, except any that an order of spins or orbitals brings, so the crystal may be unstable against one.", "The crystal's relaxation began in space group C2/m with 10 atoms in the primitive cell, and ended within 0.03 Å of the higher symmetry of space group R-3m.", "No lower state came from starting with parallel spins."]}, "run_times": {"relaxation_and_ground_state": ["The learned potential PET-MAD, first guess at the structure, which DFT may not use (10 atoms): 11 s on 4 vCPUs (Intel Xeon).", "r²SCAN single point, 3 runs (10 atoms): from 17 s (144 k-points, light settings) to 18 s (48 k-points, spin-polarised) on 4 vCPUs (AMD EPYC), summing to 53 s.", "r²SCAN single point, 2 runs (10 atoms, 144 k-points, spin-polarised, light settings): 11 to 15 s each on 16 vCPUs (AMD EPYC).", "r²SCAN relaxation, 3 runs (10 atoms): from 10 s (4×4×4 k-mesh, 5 steps) to 23 s (384 k-points, 4 steps) on 16 vCPUs (AMD EPYC), summing to 50 s.", "r²SCAN single point with band energies (10 atoms, 192 k-points, bands at 264 k-points): 30 s on 16 vCPUs (AMD EPYC).", "r²SCAN single point with density of states (10 atoms, 84 k-points, 672-point k-mesh for the density of states): 20 s on 16 vCPUs (AMD EPYC).", "r²SCAN+SOC single point with density of states (10 atoms, 84 k-points, 672-point k-mesh for the density of states): 57 s on 16 vCPUs (AMD EPYC).", "Together these used 53 vCPU-minutes."]}}